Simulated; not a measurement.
{"material": "monolayer arsenene on Mo(110)", "family": "contacts to monolayer semiconductors", "design": {"channel": "arsenene", "contact": "Mo", "face": null}, "system": "monolayer arsenene on Mo(110)", "channel": "arsenene", "contact": "Mo", "contact_structure": "bcc", "contact_face": "(110)", "method": "One unstrained sheet on a slab of the contact, relaxed in r²SCAN+rVV10 by our DFT code, with 0.1 eV of Gaussian smearing, from a structure that the learned potential PET-MAD had chosen and relaxed. The free sheet's HSE06 band edges, with spin–orbit shifts from r²SCAN in VASP, are placed by the electrostatic potential at the sheet's innermost atoms. The values are the cells' weighted mean.", "check_against_measurements": {"summary": "Against published spectra of 18 monolayers on clean conductors (such as those of Bruix et al.), hole barriers were 0.20 eV off (root mean square, and 0.64 at worst), and the change from one channel to another 0.13 eV off, while three monolayer transistors' electron barriers (Xing et al. and Liu et al.) were 0.16 to 0.63 eV under the calculated ones. The change from one contact to another is much less sure: in those spectra it was 0.23 eV off, no better than predicting no change (0.20), and in devices, mostly of thicker flakes that were calculated as one sheet, it was 0.34 eV off against 0.42, a gain that rests on one laboratory's series, with only 5 of 14 large calculated changes measured at half their size or more. One more measured contact gave no result, as its relaxation didn't settle. A later comparison, with one spectrum each of MoSSe, WSSe, PtTe₂, phosphorene, arsenene and PbI₂ (such as that of Sakano et al.), was worse: their hole barriers were 0.38 eV off (0.73 for phosphorene), and a change of channel 0.41 eV, against 0.73 for predicting none. Beyond those, only the dichalcogenides of Mo and W, PtSe₂, InSe and GaSe were compared. The other properties, the metallic compounds and most of the other contacts weren't.", "properties": {"electron barrier": {"bar": "missed, with an error of 0.23 eV in a change of contact in spectra, against 0.20 for predicting no change, though it met the bar in devices and, over all the spectra, for a change of channel", "least_change_taken_as_resolved": "0.45 eV"}, "hole barrier": {"bar": "missed, with an error of 0.23 eV in a change of contact in spectra, against 0.20 for predicting no change, though it met the bar in devices and, over all the spectra, for a change of channel", "least_change_taken_as_resolved": "0.45 eV"}}, "failed": {"a barrier's change between two contacts, against spectra": "an error in a change of 0.23 eV, against a bar of 0.40 and 0.20 for predicting no change, though it beat that against devices"}}, "limits": "This is an ideal, clean and static contact to an undoped sheet, unlike a metal that is evaporated straight onto one. The free sheet's edges are moved rigidly, which leaves out the contact's screening of the gap and the mixing of their states. Barriers read from transistors can be far lower. Only pure Fe, Co and Ni have spin, and no charge density wave is looked for, though a contact's free top layer can relax into one. The sheet can shift one thin slab's work function by up to about 0.3 eV.", "caution": "Some of these results are doubtful; see the notes after them.", "definitions": "The electron barrier is the sheet's conduction edge less the Fermi level, and the hole barrier the Fermi level less its valence edge. The spacing is between the two facing planes of atoms. The work of separation parts the two without letting either relax.", "free_sheet": {"structure": "buckled honeycomb", "lattice_A": [3.559, 3.559], "ionisation_energy_eV": 5.683, "electron_affinity_eV": 3.578}, "values": {"electron_barrier_eV": 0.812, "hole_barrier_eV": 1.293, "work_function_of_slab_underside_eV": 4.74, "vacuum_level_change_on_adding_sheet_eV": -0.212, "rigid_work_of_separation_J_per_m2": 1.955, "spacing_between_outer_planes_A": 2.378}, "cells": [{"contact_thickness": "4 planes", "contact_strains": [0.0008, -0.0194], "area_A2": 54.86, "weight": 0.5, "values": {"electron_barrier_eV": 0.822, "hole_barrier_eV": 1.283, "work_function_of_slab_underside_eV": 4.742, "vacuum_level_change_on_adding_sheet_eV": -0.205, "rigid_work_of_separation_J_per_m2": 1.95, "spacing_between_outer_planes_A": 2.378}, "largest_force_eV_per_A": 0.026, "structure_from_learned_potential": {"cell_A": [[0.0, 6.165, 0.0], [-8.899, -3.083, 0.0], [0.0, 0.0, 24.57]], "symbols": ["As", "As", "As", "As", "As", "As", "As", "As", "As", "As", "Mo", "Mo", "Mo", "Mo", "Mo", "Mo", "Mo", "Mo", "Mo", "Mo", "Mo", "Mo", "Mo", "Mo", "Mo", "Mo", "Mo", "Mo", "Mo", "Mo", "Mo", "Mo", "Mo", "Mo", "Mo", "Mo", "Mo", "Mo", "Mo", "Mo", "Mo", "Mo"], "positions_A": [[-11.605, 3.828, 16.035], [-9.808, 4.752, 17.562], [-8.189, 3.631, 16.043], [-6.323, 4.749, 17.239], [-9.639, 6.717, 16.037], [-8.031, 7.833, 17.57], [-4.46, 3.666, 16.01], [-2.604, 4.751, 17.24], [-6.231, 6.915, 16.043], [-4.466, 7.821, 17.542], [-6.677, -1.548, 13.616], [-4.449, 0.002, 13.605], [-6.651, 1.513, 13.659], [0.02, 0.023, 13.655], [-2.244, 1.514, 13.657], [-4.45, 3.096, 13.602], [-0.019, 3.106, 13.656], [-2.22, 4.618, 13.617], [-6.674, 3.082, 11.43], [-4.449, -1.541, 11.43], [-6.674, 0.0, 11.43], [-8.898, 1.541, 11.43], [-2.225, 0.0, 11.43], [-4.449, 1.541, 11.43], [-8.898, -1.541, 11.43], [-2.225, 3.082, 11.43], [-6.674, 1.541, 9.156], [-4.449, 3.082, 9.156], [-6.674, -1.541, 9.156], [-8.898, 0.0, 9.156], [-2.225, 4.624, 9.156], [-4.449, 0.0, 9.156], [-8.898, -3.082, 9.156], [-2.225, 1.541, 9.156], [-6.674, 0.0, 7.0], [-4.449, 1.541, 7.0], [-6.674, 3.082, 7.0], [-8.898, -1.541, 7.0], [-2.225, 3.082, 7.0], [-4.449, -1.541, 7.0], [-8.898, 1.541, 7.0], [-2.225, 0.0, 7.0]]}, "structure_after_dft": {"cell_A": [[0.0, 6.165, 0.0], [-8.899, -3.083, 0.0], [0.0, 0.0, 24.57]], "symbols": ["As", "As", "As", "As", "As", "As", "As", "As", "As", "As", "Mo", "Mo", "Mo", "Mo", "Mo", "Mo", "Mo", "Mo", "Mo", "Mo", "Mo", "Mo", "Mo", "Mo", "Mo", "Mo", "Mo", "Mo", "Mo", "Mo", "Mo", "Mo", "Mo", "Mo", "Mo", "Mo", "Mo", "Mo", "Mo", "Mo", "Mo", "Mo"], "positions_A": [[-11.598, 3.508, 15.908], [-9.803, 4.44, 17.536], [-8.131, 3.348, 16.061], [-6.296, 4.491, 17.248], [-9.67, 6.429, 16.061], [-7.999, 7.522, 17.537], [-4.45, 3.343, 16.077], [-2.606, 4.491, 17.248], [-6.211, 6.594, 15.913], [-4.451, 7.485, 17.5], [-6.669, -1.552, 13.63], [-4.45, 0.004, 13.619], [-6.681, 1.496, 13.634], [0.007, 0.008, 13.64], [-2.212, 1.494, 13.634], [-4.451, 3.093, 13.582], [-0.008, 3.09, 13.641], [-2.228, 4.611, 13.628], [-6.674, 3.082, 11.423], [-4.449, -1.541, 11.423], [-6.674, 0.0, 11.423], [-8.898, 1.541, 11.423], [-2.225, 0.0, 11.423], [-4.449, 1.541, 11.423], [-8.898, -1.541, 11.423], [-2.225, 3.082, 11.423], [-6.674, 1.541, 9.181], [-4.449, 3.082, 9.181], [-6.674, -1.541, 9.181], [-8.898, 0.0, 9.181], [-2.225, 4.624, 9.181], [-4.449, 0.0, 9.181], [-8.898, -3.082, 9.181], [-2.225, 1.541, 9.181], [-6.674, 0.0, 7.03], [-4.449, 1.541, 7.03], [-6.674, 3.082, 7.03], [-8.898, -1.541, 7.03], [-2.225, 3.082, 7.03], [-4.449, -1.541, 7.03], [-8.898, 1.541, 7.03], [-2.225, 0.0, 7.03]]}}, {"contact_thickness": "5 planes", "contact_strains": [0.0008, -0.0194], "area_A2": 54.86, "weight": 0.5, "values": {"electron_barrier_eV": 0.802, "hole_barrier_eV": 1.303, "work_function_of_slab_underside_eV": 4.738, "vacuum_level_change_on_adding_sheet_eV": -0.218, "rigid_work_of_separation_J_per_m2": 1.96, "spacing_between_outer_planes_A": 2.378}, "largest_force_eV_per_A": 0.027, "structure_from_learned_potential": {"cell_A": [[0.0, 6.165, 0.0], [-8.899, -3.083, 0.0], [0.0, 0.0, 26.822]], "symbols": ["As", "As", "As", "As", "As", "As", "As", "As", "As", "As", "Mo", "Mo", "Mo", "Mo", "Mo", "Mo", "Mo", "Mo", "Mo", "Mo", "Mo", "Mo", "Mo", "Mo", "Mo", "Mo", "Mo", "Mo", "Mo", "Mo", "Mo", "Mo", "Mo", "Mo", "Mo", "Mo", "Mo", "Mo", "Mo", "Mo", "Mo", "Mo", "Mo", "Mo", "Mo", "Mo", "Mo", "Mo", "Mo", "Mo"], "positions_A": [[-16.046, 3.833, 18.294], [-14.248, 4.755, 19.82], [-12.633, 3.636, 18.295], [-10.77, 4.754, 19.493], [-14.084, 6.72, 18.293], [-12.473, 7.839, 19.822], [-8.905, 3.67, 18.268], [-7.048, 4.754, 19.498], [-10.673, 6.919, 18.295], [-8.91, 7.822, 19.799], [-6.669, -1.546, 15.872], [-4.429, 0.024, 15.91], [-6.696, 1.516, 15.916], [-0.0, 0.015, 15.86], [-2.228, 1.535, 15.872], [-4.47, 3.107, 15.912], [-0.001, 3.086, 15.86], [-2.202, 4.597, 15.914], [-6.674, 3.082, 13.682], [-4.449, -1.541, 13.682], [-6.674, 0.0, 13.682], [-8.898, 1.541, 13.682], [-2.225, 0.0, 13.682], [-4.449, 1.541, 13.682], [-8.898, -1.541, 13.682], [-2.225, 3.082, 13.682], [-6.674, 1.541, 11.418], [-4.449, 3.082, 11.418], [-6.674, -1.541, 11.418], [-8.898, 0.0, 11.418], [-2.225, 4.624, 11.418], [-4.449, 0.0, 11.418], [-8.898, -3.082, 11.418], [-2.225, 1.541, 11.418], [-6.674, 0.0, 9.158], [-4.449, 1.541, 9.158], [-6.674, 3.082, 9.158], [-8.898, -1.541, 9.158], [-2.225, 3.082, 9.158], [-4.449, -1.541, 9.158], [-8.898, 1.541, 9.158], [-2.225, 0.0, 9.158], [-6.674, -1.541, 7.0], [-4.449, 0.0, 7.0], [-6.674, 1.541, 7.0], [-8.898, -3.082, 7.0], [-2.225, 1.541, 7.0], [-4.449, 3.082, 7.0], [-8.898, 0.0, 7.0], [-2.225, 4.624, 7.0]]}, "structure_after_dft": {"cell_A": [[0.0, 6.165, 0.0], [-8.899, -3.083, 0.0], [0.0, 0.0, 26.822]], "symbols": ["As", "As", "As", "As", "As", "As", "As", "As", "As", "As", "Mo", "Mo", "Mo", "Mo", "Mo", "Mo", "Mo", "Mo", "Mo", "Mo", "Mo", "Mo", "Mo", "Mo", "Mo", "Mo", "Mo", "Mo", "Mo", "Mo", "Mo", "Mo", "Mo", "Mo", "Mo", "Mo", "Mo", "Mo", "Mo", "Mo", "Mo", "Mo", "Mo", "Mo", "Mo", "Mo", "Mo", "Mo", "Mo", "Mo"], "positions_A": [[-16.048, 3.524, 18.156], [-14.252, 4.454, 19.773], [-12.578, 3.36, 18.292], [-10.744, 4.501, 19.486], [-14.112, 6.441, 18.295], [-12.437, 7.539, 19.773], [-8.895, 3.357, 18.312], [-7.048, 4.501, 19.488], [-10.646, 6.608, 18.159], [-8.895, 7.496, 19.744], [-6.685, -1.55, 15.873], [-4.445, 0.01, 15.873], [-6.666, 1.502, 15.877], [-0.001, 0.011, 15.821], [-2.213, 1.536, 15.872], [-4.453, 3.094, 15.873], [0.001, 3.091, 15.853], [-2.231, 4.586, 15.879], [-6.674, 3.082, 13.675], [-4.449, -1.541, 13.675], [-6.674, 0.0, 13.675], [-8.898, 1.541, 13.675], [-2.225, 0.0, 13.675], [-4.449, 1.541, 13.675], [-8.898, -1.541, 13.675], [-2.225, 3.082, 13.675], [-6.674, 1.541, 11.435], [-4.449, 3.082, 11.435], [-6.674, -1.541, 11.435], [-8.898, 0.0, 11.435], [-2.225, 4.624, 11.435], [-4.449, 0.0, 11.435], [-8.898, -3.082, 11.435], [-2.225, 1.541, 11.435], [-6.674, 0.0, 9.186], [-4.449, 1.541, 9.186], [-6.674, 3.082, 9.186], [-8.898, -1.541, 9.186], [-2.225, 3.082, 9.186], [-4.449, -1.541, 9.186], [-8.898, 1.541, 9.186], [-2.225, 0.0, 9.186], [-6.674, -1.541, 7.048], [-4.449, 0.0, 7.048], [-6.674, 1.541, 7.048], [-8.898, -3.082, 7.048], [-2.225, 1.541, 7.048], [-4.449, 3.082, 7.048], [-8.898, 0.0, 7.048], [-2.225, 4.624, 7.048]]}}], "notes_on_the_results": {"notes": ["the sheet is chemically bound, by over 1 J/m², so mixed states may lie in its gap, and the barriers only say where the free sheet's edges would lie"]}, "run_times": ["starting structure from the learned potential PET-MAD, 2 runs (42 to 50 atoms): 34 to 35 s each on 16 vCPUs (AMD EPYC).", "r²SCAN+rVV10 relaxation in our DFT code, 2 runs (42 to 50 atoms): 176 to 238 s each on 16 vCPUs (AMD EPYC).", "r²SCAN+rVV10 single point in our DFT code, 2 runs (42 to 50 atoms): 76 to 161 s each on 16 vCPUs (AMD EPYC).", "r²SCAN+rVV10 single points on the whole and its two parts in our DFT code, 2 runs (42 to 50 atoms): 74 to 104 s each on 16 vCPUs (AMD EPYC)."]}